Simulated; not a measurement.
{"material": "amorphous SiO₂/largely crystalline HfO₂ with an oxide layer of 75% Zr and 25% Ce", "family": "dipole layers between amorphous silica and largely crystalline hafnia", "design": {"dopant": "Ce", "codopant": "Zr", "share": 75}, "added_cations_1e14_per_cm2": {"Ce": 1.81, "Zr": 5.44}, "method": "Learned potentials made this structure. NEP89 quenched the two films, and PET-MAD relaxed them, and then, with every mass set to 25 u, melted the middle of the stack at 5000 K, held it at 3200 K for 4.5 ps, cooled it to 1400 K in 9 ps and then to 100 K, and relaxed it. r²SCAN at 500 eV (PAW, Γ point, dipole correction) then relaxed it for up to 12 steps, towards 0.12 eV/Å. Atoms tagged 0 stayed where the potentials put them, and those tagged 2 moved as one body. The undoped stacks' and crystalline oxides' values were calculated beforehand in the DFT code, with the same PAW files. A threshold shift is the vacuum step of a blank, which is the same stack with a layer of HfO₂, less this stack's.", "check_against_measurements": "This method missed its check: for six elements, differences between mean shifts were 0.32 V off, where 0.25 was allowed and predicting no change gives 0.44. That supports a large change's direction, and not its size. The other quantities are unchecked. No measured shift was compared for Ce. No measured shift was compared for Zr.", "limits": "There is no silicon channel, gate metal or fixed charge, and the layer was put at the interface by hand. The potentials have no explicit long-range electrostatics. PET-MAD's energies favour large dipoles more than r²SCAN's do, so it probably exaggerates differences between layers. The slab's free faces can set its gap. The melt's height is fixed by an assumed volume for each oxide, which the added thickness mostly repeats.", "note": "This is one small glass. Its step scatters from glass to glass by 0.6 to 1.2 V, depending on the layer, so only the mean of many is a prediction. A state's shares are as the DFT code divides it among the atoms, and another division would give other shares.", "zero_of_the_shifts": "The blank only adds HfO₂ to HfO₂, which should shift nothing, yet its vacuum step lies 0.26 ± 0.05 V from that of the stack with no layer, for an unknown cause. So the zero of these shifts is unsure by about that much, and those from the blank were mostly more negative than the measured ones.", "threshold_shift_of_all_cells_V": {"mean": -0.289, "standard_error": 0.06, "cells": 124, "mean_from_the_stack_with_no_layer": -0.02}, "r2SCAN": {"vacuum_step_hafnia_less_silica_eV": -1.211, "slab_gap_eV": 1.192, "highest_filled_state_shares": {"O": 0.95, "Si": 0.0, "Hf": 0.05, "Zr": 0.0, "Ce": 0.0}, "lowest_empty_state_shares": {"O": 0.04, "Si": 0.0, "Hf": 0.0, "Zr": 0.0, "Ce": 0.96}, "threshold_shift_V": -0.449, "largest_force_left_eV_per_angstrom": 0.331, "dopants": {"Ce": {"effective_coordination_number": 4.71, "oxygen_bond_angstrom": 2.236, "share_of_its_oxygens_on_Si": 0.1, "share_of_its_oxygens_on_Hf": 0.5}, "Zr": {"effective_coordination_number": 5.15, "oxygen_bond_angstrom": 2.075, "share_of_its_oxygens_on_Si": 0.5, "share_of_its_oxygens_on_Hf": 0.29}}, "Si_O_Si_bridges": 41, "oxygens_on_one_Si": 14, "O_O_bonds": 0}, "structure_from_the_learned_potentials": {"cell_angstrom": [10.5, 10.5, 29.0], "elements": "O O O O O O Si O O O O Si O Si O O O O O O Si Si O O O Si O O Si Si O O Si O O O Si Si O O O Si O Si O Si O O O O O Si Si Si O O Si Si O Si O Si O Si O O O Si O O O Si O Hf Hf O O Hf O Hf Hf O O Hf O O Hf O O O O O Hf Hf Hf O O O O O O Hf O Hf O O O Hf O Hf O Hf Hf Hf O O Hf O O O O O O Hf O O O O O O O O Hf O O O Hf Hf O O Hf Hf O O O O O Zr Ce O Zr Zr O O O Ce O Zr O O O Zr O O O Zr O O", "tags": "011100101001001010101011100101000010110010110100011001110010010011011101122211221122222221111111222122221222111221111121211112221121122121222111111111111111111111111111", "positions_angstrom": [[5.513, 0.102, 5.413], [9.545, 0.758, 9.711], [8.236, 5.092, 11.365], [6.276, 6.794, 10.229], [1.048, 9.253, 6.176], [4.401, 6.578, 8.301], [4.312, 3.306, 9.457], [0.268, 1.223, 5.372], [4.432, 1.853, 10.158], [9.171, 1.807, 7.358], [7.974, 6.078, 5.244], [0.67, 1.013, 16.798], [6.774, 4.021, 6.222], [9.333, 6.546, 7.985], [8.199, 0.358, 12.103], [2.059, 8.61, 8.49], [9.634, 8.943, 10.778], [5.366, 3.629, 8.304], [9.578, 6.69, 9.574], [2.837, 3.448, 8.863], [5.195, 7.586, 9.287], [8.251, 4.642, 6.022], [3.778, 3.876, 13.178], [6.713, 6.159, 15.316], [5.952, 2.622, 11.97], [6.03, 10.327, 8.427], [4.247, 4.987, 6.259], [6.451, 0.4, 9.895], [10.263, 1.562, 8.51], [2.473, 8.611, 10.036], [8.074, 7.434, 7.431], [4.642, 2.486, 6.004], [9.298, 1.867, 5.738], [9.106, 3.44, 5.3], [0.13, 0.475, 12.143], [2.879, 0.58, 5.912], [5.612, 1.227, 11.067], [2.744, 4.652, 14.215], [4.71, 0.629, 7.886], [7.489, 8.835, 5.317], [2.388, 0.295, 13.269], [4.408, 0.924, 6.296], [1.034, 4.47, 10.974], [1.766, 0.628, 11.824], [7.22, 0.104, 7.373], [5.017, 3.984, 12.112], [5.75, 8.758, 8.19], [9.016, 5.047, 7.411], [2.831, 7.26, 6.356], [1.92, 2.076, 11.11], [2.2, 10.044, 10.717], [1.318, 0.357, 6.292], [1.547, 7.996, 7.083], [1.578, 3.285, 10.024], [1.445, 7.549, 10.671], [1.213, 4.998, 13.802], [7.268, 7.373, 5.997], [4.265, 6.544, 6.679], [5.302, 0.152, 12.198], [5.257, 3.793, 6.691], [1.049, 0.831, 7.829], [7.005, 6.129, 11.578], [5.643, 7.14, 6.037], [7.098, 10.354, 5.761], [4.452, 4.383, 10.659], [4.049, 8.263, 10.234], [0.276, 7.023, 7.365], [9.403, 10.483, 11.104], [5.978, 5.205, 12.548], [0.294, 2.942, 9.111], [8.124, 0.929, 5.1], [10.326, 7.484, 10.797], [7.487, 10.05, 18.243], [0.476, 1.892, 23.47], [0.476, 7.147, 23.468], [5.728, 3.045, 23.891], [0.422, 7.711, 18.274], [5.856, 3.488, 18.546], [9.23, 8.297, 23.892], [9.227, 9.732, 22.364], [0.588, 1.017, 19.808], [9.272, 9.99, 20.178], [2.221, 8.295, 23.894], [7.476, 7.148, 23.473], [7.475, 0.643, 21.883], [3.975, 0.643, 21.881], [2.226, 4.481, 22.371], [5.726, 8.296, 23.9], [9.226, 5.854, 23.841], [5.736, 4.686, 20.247], [2.245, 8.734, 16.22], [4.894, 7.7, 17.137], [5.836, 8.774, 18.558], [2.184, 8.882, 18.22], [7.512, 0.928, 19.744], [9.246, 7.274, 20.064], [7.479, 3.369, 22.076], [3.976, 5.894, 21.886], [0.479, 5.886, 21.888], [4.78, 8.994, 14.444], [0.478, 3.36, 22.079], [3.975, 7.145, 23.472], [5.723, 0.605, 23.838], [2.225, 9.73, 22.363], [5.773, 9.998, 20.25], [0.476, 8.61, 22.07], [2.229, 5.853, 23.842], [5.728, 4.486, 22.367], [4.242, 2.218, 18.081], [3.966, 0.917, 19.758], [9.084, 3.929, 16.304], [5.726, 9.733, 22.369], [9.23, 4.483, 22.37], [7.487, 6.169, 19.779], [0.196, 5.039, 18.049], [9.282, 4.754, 20.183], [3.895, 2.426, 16.186], [5.617, 7.23, 19.861], [2.224, 3.042, 23.899], [7.468, 4.827, 18.301], [3.976, 3.368, 22.082], [9.298, 2.056, 19.937], [2.197, 4.909, 20.264], [3.948, 5.901, 19.8], [2.54, 3.679, 15.512], [9.225, 0.602, 23.836], [3.977, 8.616, 22.083], [0.475, 0.636, 21.885], [4.42, 5.056, 18.02], [5.75, 2.017, 20.012], [7.475, 5.895, 21.888], [9.013, 5.486, 14.172], [9.183, 8.704, 18.618], [9.226, 3.044, 23.896], [5.724, 5.854, 23.841], [10.256, 0.793, 15.504], [7.476, 1.899, 23.466], [0.545, 6.132, 19.706], [7.475, 8.617, 22.082], [2.225, 0.6, 23.835], [3.975, 1.895, 23.467], [9.199, 3.543, 18.443], [2.252, 1.003, 16.346], [4.019, 9.917, 18.329], [7.336, 1.632, 14.547], [7.501, 2.322, 18.171], [2.584, 7.249, 19.304], [3.137, 9.946, 14.955], [7.584, 3.888, 14.864], [7.824, 9.438, 14.473], [9.132, 1.086, 13.843], [4.926, 6.002, 16.231], [2.075, 9.928, 20.127], [4.648, 0.931, 15.143], [7.378, 7.356, 12.551], [0.083, 5.675, 15.912], [5.542, 3.715, 16.15], [8.027, 7.412, 14.434], [9.348, 2.989, 13.368], [0.492, 10.282, 17.965], [9.56, 7.404, 15.836], [10.043, 4.801, 12.334], [0.276, 2.208, 17.826], [3.497, 5.953, 14.838], [7.558, 7.57, 18.24], [6.111, 10.403, 13.987], [10.117, 6.806, 12.225], [2.268, 1.968, 19.922]]}, "structure_after_r2SCAN": {"cell_angstrom": [10.5, 10.5, 29.0], "elements": "O O O O O O Si O O O O Si O Si O O O O O O Si Si O O O Si O O Si Si O O Si O O O Si Si O O O Si O Si O Si O O O O O Si Si Si O O Si Si O Si O Si O Si O O O Si O O O Si O Hf Hf O O Hf O Hf Hf O O Hf O O Hf O O O O O Hf Hf Hf O O O O O O Hf O Hf O O O Hf O Hf O Hf Hf Hf O O Hf O O O O O O Hf O O O O O O O O Hf O O O Hf Hf O O Hf Hf O O O O O Zr Ce O Zr Zr O O O Ce O Zr O O O Zr O O O Zr O O", "tags": "011100101001001010101011100101000010110010110100011001110010010011011101122211221122222221111111222122221222111221111121211112221121122121222111111111111111111111111111", "positions_angstrom": [[5.513, 0.102, 5.413], [9.503, 0.793, 9.673], [8.371, 5.24, 11.408], [6.3, 6.794, 10.184], [1.048, 9.253, 6.176], [4.401, 6.578, 8.301], [4.313, 3.296, 9.458], [0.268, 1.223, 5.372], [4.422, 1.843, 10.175], [9.171, 1.807, 7.358], [7.974, 6.078, 5.244], [1.335, 1.068, 16.449], [6.774, 4.021, 6.222], [9.333, 6.546, 7.985], [8.234, 0.626, 12.072], [2.059, 8.61, 8.49], [9.355, 9.011, 10.729], [5.366, 3.629, 8.304], [9.604, 6.749, 9.582], [2.837, 3.448, 8.863], [5.19, 7.589, 9.282], [8.251, 4.642, 6.022], [4.01, 3.816, 13.182], [7.224, 6.487, 15.165], [6.097, 2.602, 11.871], [6.03, 10.327, 8.427], [4.247, 4.987, 6.259], [6.476, 0.397, 9.876], [10.263, 1.562, 8.51], [2.48, 8.692, 10.018], [8.074, 7.434, 7.431], [4.642, 2.486, 6.004], [9.298, 1.867, 5.738], [9.106, 3.44, 5.3], [0.222, 0.4, 11.998], [2.879, 0.58, 5.912], [5.635, 1.213, 11.036], [3.073, 4.854, 14.068], [4.71, 0.629, 7.886], [7.489, 8.835, 5.317], [2.581, 0.378, 13.052], [4.408, 0.924, 6.296], [1.106, 4.652, 10.816], [1.857, 0.703, 11.674], [7.22, 0.104, 7.373], [5.192, 3.966, 12.058], [5.75, 8.758, 8.19], [9.016, 5.047, 7.411], [2.831, 7.26, 6.356], [1.874, 2.212, 11.104], [2.329, 10.22, 10.499], [1.318, 0.357, 6.292], [1.547, 7.996, 7.083], [1.57, 3.369, 9.966], [1.336, 7.828, 10.766], [1.578, 5.249, 13.608], [7.268, 7.373, 5.997], [4.265, 6.544, 6.679], [5.381, 0.135, 12.185], [5.257, 3.793, 6.691], [1.049, 0.831, 7.829], [7.061, 6.209, 11.55], [5.643, 7.14, 6.037], [7.098, 10.354, 5.761], [4.516, 4.367, 10.655], [4.025, 8.234, 10.244], [0.276, 7.023, 7.365], [9.354, 10.567, 11.07], [6.092, 5.224, 12.485], [0.277, 2.958, 9.102], [8.124, 0.929, 5.1], [10.222, 7.655, 10.808], [8.152, 10.089, 17.746], [1.187, 1.942, 22.999], [1.188, 7.197, 22.997], [6.44, 3.095, 23.421], [1.196, 7.688, 17.701], [6.503, 3.541, 18.166], [9.941, 8.346, 23.422], [9.938, 9.782, 21.894], [1.273, 1.027, 19.366], [9.98, 10.002, 19.636], [2.932, 8.344, 23.424], [8.187, 7.198, 23.002], [8.187, 0.693, 21.413], [4.687, 0.692, 21.411], [2.938, 4.531, 21.901], [6.438, 8.346, 23.43], [9.938, 5.904, 23.371], [6.451, 4.773, 19.783], [2.869, 8.933, 15.754], [4.944, 7.617, 17.261], [6.474, 8.848, 18.18], [3.004, 8.887, 17.794], [8.22, 0.945, 19.263], [9.955, 7.304, 19.476], [8.191, 3.419, 21.606], [4.688, 5.944, 21.416], [1.191, 5.935, 21.418], [5.569, 9.222, 14.518], [1.189, 3.41, 21.608], [4.687, 7.195, 23.002], [6.435, 0.655, 23.368], [2.936, 9.78, 21.892], [6.49, 10.051, 19.779], [1.188, 8.659, 21.599], [2.94, 5.902, 23.372], [6.439, 4.535, 21.896], [4.913, 2.321, 17.611], [4.621, 1.024, 19.306], [9.918, 3.949, 15.998], [6.437, 9.783, 21.898], [9.941, 4.533, 21.9], [8.176, 6.209, 19.308], [0.895, 5.081, 17.712], [9.88, 4.792, 19.755], [4.358, 2.677, 15.798], [6.347, 7.331, 19.539], [2.936, 3.092, 23.429], [8.126, 4.884, 17.748], [4.688, 3.418, 21.611], [9.966, 2.078, 19.539], [2.942, 4.973, 19.796], [4.65, 6.09, 19.332], [2.902, 4.033, 15.466], [9.936, 0.652, 23.366], [4.688, 8.666, 21.613], [1.187, 0.685, 21.414], [5.059, 5.068, 17.625], [6.441, 2.068, 19.571], [8.187, 5.945, 21.418], [9.47, 5.634, 14.17], [9.856, 8.689, 18.006], [9.938, 3.094, 23.426], [6.436, 5.904, 23.37], [10.818, 0.879, 15.243], [8.188, 1.949, 22.995], [1.326, 6.246, 19.309], [8.187, 8.666, 21.611], [2.936, 0.65, 23.364], [4.687, 1.945, 22.997], [9.9, 3.571, 18.09], [2.86, 1.19, 15.888], [4.731, 10.085, 17.847], [7.86, 1.79, 14.545], [8.176, 2.398, 17.722], [3.127, 7.379, 19.152], [3.763, 10.154, 14.557], [8.131, 4.052, 14.974], [8.541, 9.65, 14.138], [9.58, 1.207, 13.763], [5.406, 6.186, 15.885], [2.828, 10.002, 19.654], [5.154, 1.248, 14.703], [7.342, 7.494, 12.473], [0.658, 5.977, 15.759], [6.006, 3.98, 15.639], [8.593, 7.602, 14.052], [9.761, 3.136, 13.15], [1.272, 10.304, 17.536], [9.982, 7.687, 15.731], [10.225, 4.928, 12.274], [0.96, 2.238, 17.497], [3.957, 6.151, 14.498], [8.124, 7.622, 17.801], [6.701, 10.63, 13.744], [10.041, 7.082, 12.313], [2.934, 2.038, 19.472]]}, "run_times": ["melt and quench of 2 cells with the learned potential PET-MAD, 64 runs (168 atoms): 2,177 to 7,781 s each on 4 vCPUs (AMD EPYC, Intel Xeon).", "r²SCAN relaxation, 128 runs (168 atoms): 385 to 3,536 s each on 16 vCPUs (AMD EPYC, Intel Xeon).", "HSE06 single point, 4 runs (168 atoms): 550 to 2,776 s each on 16 vCPUs (AMD EPYC, Intel Xeon)."]}